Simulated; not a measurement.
{"formula": "Sr2GaTaO6", "space_group": "I4/m", "property": "point defect", "of": {"defect": "Si on Ga's site"}, "method": {"name": "r²SCAN supercell at one k-point, searched from several starting structures in PBEsol, corrected for its size, and set against HSE06's band edges", "program": "VASP 6.6.1, with our DFT code for the band edges and the permittivity, and pydefect 0.10.1 for the correction", "known_error": "Twenty donors' levels were 0.15 eV from measured ones on average, but the seven deeper than 0.1 eV were 0.4 off and the worst 1.4; formation energies were 0.5 eV off for Schottky and Frenkel pairs, nearly all in halides, and a like calculation of neutral oxygen vacancies was 0.8 eV off."}, "notes": ["Charges from +1 to −1 were calculated, in a supercell of 60 atoms whose images lie 9.6 Å apart. There, at one mean-value k-point, away from Γ, VASP relaxed nine defect structures with PBEsol, and then, with r²SCAN, the best at each charge that the defect held. A relaxation stops, often at its first step in the second functional, once it is predicted to gain under 4 meV more in the first or 8 meV in the second, and that gain is counted. One that runs out of steps may have up to 50 meV left. The size correction (after Kumagai and Oba) uses a static permittivity of 25 to 27 by axis.", "Only the nearest neighbours are listed, so longer bonds may be left out. In such a compound of Ta, HSE06's gap may be too wide as well as too narrow, and the levels' depths err with it. The edges' error also passes into the formation energies of charged states, and of those with a shallow or localised carrier.", "The remaining notes are on the crystal's structure and ground state.", "In a wide-gap oxide of Ti, V, Nb, Ta, Mo or W, the gap in r²SCAN is typically 0 to 15% below the measured edge of absorption, by our tests.", "With spin–orbit coupling a gap in r²SCAN is usually too narrow, so it needn't be nearer the real one than the gap without."], "caution": "Some of these results are doubtful; see the notes after them.", "values": {"host_band_gap_eV": 5.66, "stable_charges": [1, 0], "further_charges_may_be_stable": true, "transition_levels": [{"charges": "+1/0", "above_valence_band_eV": 4.85, "below_conduction_band_eV": 0.81, "kind": "electron localised at the defect"}], "formation_energy_with_fermi_level_at_valence_band_top_eV": {"+1": -2.36, "0": 2.49}, "formation_energy_with_fermi_level_in_mid_gap_eV": 0.47, "growth_for_these_energies": {"favours_the_defect": "most", "chemical_potentials_from_elements_at_0_K_eV": {"Si": -2.34, "Ga": 0.0}, "in_equilibrium_with": ["elemental Ga", "solid Sr₂SiO₄ from the Materials Project", "solid SrSiO₃ from the Materials Project", "solid Sr₂Ta₂O₇ from the Materials Project"]}, "unpaired_electrons": {"+1": 0, "0": 1}, "capture_of_a_carrier": {"charge_before": 0, "captures": "hole", "zero_phonon_line_eV": 4.85, "relaxation_energy_eV": 0.95, "mean_phonon_energy_meV": 83, "huang_rhys_factor": 11.4, "classical_barrier_to_nonradiative_capture_eV": 4.03, "emission_peak_if_radiative_eV": 3.9, "emission_width_at_300_K_eV": 0.69}}, "structure": {"cell": {"a": 5.561, "c": 7.927}, "sites": [["Sr", "4d", 0, 0.5, 0.25], ["Ga", "2a", 0, 0, 0], ["Ta", "2b", 0, 0, 0.5], ["O", "4e", 0, 0, 0.2503], ["O", "8h", 0.2222, 0.2777, 0]], "relaxed_in": "r²SCAN", "starting_structure": "a measured one from the Crystallography Open Database"}, "ground_state": {"method": "r²SCAN", "program": "our DFT code", "energy_above_hull_meV_per_atom": 0, "magnetic_order": "none"}, "notes_on_the_results": {"notes": ["Aligned by the mean electrostatic potential, HSE06's valence-band top lies 0.76 eV below r²SCAN's, and its conduction-band bottom 0.32 eV above r²SCAN's, whose gap is 4.59 eV with the supercell's settings. These values leave out spin–orbit coupling, which narrows the ground state's gap by 0.11 eV. Unless it is said below, a deep level stays put while those edges move, so its depth changes by that edge's shift.", "At the level (+1/0) the electron is localised on a single Ta (one with 6 O neighbours). Its energy is taken from the orbital that it fills, in the distorted cell with that orbital empty, since r²SCAN would spread it out, and moves with the conduction-band bottom from r²SCAN to HSE06. It isn't known whether the defect can turn negative, since no starting structure put a second electron into the first one's distortion.", "At a charge of +1, it has 6 O at 1.82 to 1.86 Å, where Ga had 6 O at 1.98 Å. At a charge of 0 the defect has the localised electron. 74% of its orbital is on one Ta. The Ta's 6 bonds to O, of 1.97 to 2.08 Å, lengthen by between 0.00 and 0.09 Å.", "At a charge of 0 the defect can capture a hole from the valence-band top, which frees 4.85 eV. The atoms then move, by 1.8 amu^½ Å in mass-weighted distance, and give 0.95 eV to phonons, so the emission peaks at 3.90 eV. Of that relaxation, 0.36 eV is the correction for the cell's size, mostly for the ions' polarisation beyond it. The motion and its forces are only those within the cell. By the forces that set off that motion, the phonons' mean energy is 83 meV, and so the Huang–Rhys factor is 11. That makes the band 0.66 eV wide at half its height in the cold, and 0.69 eV at 300 K. The two states' parabolas cross 4.0 eV up, which is the classical barrier to capture without light. Any error in HSE06's gap passes into these energies. Stiff modes rule the phonons' mean energy, so the Huang–Rhys factor is a lower bound. The hole is taken from its band's edge, though by this method it first traps itself in this crystal, by 0.38 eV, which would lower the zero-phonon line by as much. In our tests in GaN, this method's emission peaks were 0.15 to 0.9 eV too low.", "At a charge of −1 the extra electrons spread widely from each of the search's usual starting structures that settled in PBEsol, whose conduction band lies too low. So three distorted starting structures were relaxed again at a k-point where that band lies 0.06 eV higher. None gave a settled structure with those electrons localised in the gap. A DX centre isn't ruled out.", "By this method an electron also traps itself in the perfect crystal, by 0.56 eV, so no more than the rest of its depth binds it to the defect.", "O₂ is taken as no richer than at 1000 K and 1 bar, and all else is at 0 K. With the Fermi level less than 2.36 eV above the valence-band top its energy is below zero, so it would form until it had pushed the Fermi level back."]}, "run_times": {"this_property": ["Our DFT code, HSE06 single point with band energies (10 atoms, 4×4×4 k-mesh, bands at 3 k-points): 24 s on 16 vCPUs (AMD EPYC).", "Our DFT code, r²SCAN single point with band energies (10 atoms, 6×6×6 k-mesh, bands at 4 k-points): 11 s on 4 vCPUs (AMD EPYC).", "Our DFT code, r²SCAN DFPT Γ-point phonons, permittivity and Born charges with their ground state (10 atoms, 4×4×4 k-mesh, further k-points of its own for the field's response): 21 s on 16 vCPUs (Intel Xeon).", "pydefect, finite-size charge corrections, 15 runs: 2 to 3 s each on 4 vCPUs (AMD EPYC), summing to 35 s.", "Its runs, timed or not, include those on the perfect crystal, and any on an element, but not those behind its hull of competing phases."]}}